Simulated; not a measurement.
{"formula": "CoO", "space_group": "P6_3mc", "property": "pair of antisites", "of": {"defect": "Co and O on each other's sites", "charge": 0}, "method": {"name": "r²SCAN+U (U = 2.3 eV on Co) supercell, relaxed in a fixed cell", "program": "dft", "known_error": "It wasn't checked against measurement; in our tests larger cells changed it by up to 0.52 eV, and may change it by more where the two atoms aren't neighbours or leave their sites."}, "notes": ["Two nearby atoms of unlike elements, from among Co and O, were exchanged in an antiferromagnetic supercell of 64 atoms that repeats every 10.1 Å, and all atoms were relaxed in the fixed cell.", "Only the neutral defect was calculated, though in a crystal with a gap a charged one may cost less.", "The remaining notes are on the crystal's structure and ground state.", "A non-collinear magnetic order, of which none was calculated, may be lower.", "In our tests on oxides, the gap in r²SCAN with a U missed measured ones by 0.5 eV on average, and was about as often too wide as too narrow.", "r²SCAN+U can choose the wrong magnetic order, or give one to a crystal that really has none."], "caution": "Some of these results are doubtful; see the notes after them.", "structure": {"cell": {"a": 3.246, "c": 5.233}, "sites": [["Co", "2b", "1/3", "2/3", 0], ["O", "2b", "1/3", "2/3", 0.3799]], "relaxed_in": "r²SCAN+U (U = 2.3 eV on Co)", "starting_structure": "a calculated one from the Materials Project"}, "values": {"energy_to_exchange_two_nearby_atoms_eV": 11.8}, "ground_state": {"method": "r²SCAN+U", "program": "dft", "energy_above_hull_meV_per_atom": 0, "magnetic_order": "antiferromagnetic"}, "notes_on_the_results": {"notes": ["The cheapest pair that stays exchanged is Co–O (3.24 Å), whose exchange takes 11.80 eV.", "The mean distance to the atoms that were nearest to each site goes from 1.98 to 2.27 Å with O on Co's site (4 O) and from 1.98 to 2.37 Å with Co on O's site (4 Co). The distances that shorten by 0.4 Å or more, to under 3.6 Å, are 1 Co–O from 3.24 to 2.03 Å and 3 Co–Co from 3.22 to 2.75 Å. One Co atom moves by 0.8 Å.", "The exchanged atoms' moments: O +1.7 μB, against +0.0 on its own site; Co +1.9 μB, against +2.5 on its own site. Each is counted in a sphere whose size follows the atom's shortest bond, so part of a change can come from that. It has a net moment of 2.00 μB. The crystal's gap in r²SCAN+U is 1.33 eV, and the swap leaves 1.0 empty states in it, about 0.9 eV above the valence band. Further empty levels lie down to about 0.3 eV under the conduction band, and its filled levels lie up to about 0.1 eV above the valence band.", "With a U, electrons can settle in several states. Those beside the swap weren't fully searched, and no start moved an electron between atoms, so a lower state may have been missed.", "A learned potential (PET-OMat) finds that Co–O (3.24 Å) goes back, so DFT started that pair from the undistorted crystal. Co–O (1.97 Å) and Co–O (1.99 Å) don't count, since on relaxing one of the two atoms goes back to its own site. The relaxation kept any symmetry that the pair has, which may be all that stops its atoms from going back.", "The remaining notes are on the crystal's structure and ground state.", "The lowest calculated mixture of competing phases rests on the fitted energy of Co, with which that metal's compounds are usually off by 0.1 eV for each of its atoms, and seldom by over 0.3. Alloys and other metal-rich compounds of Co are left out in r²SCAN+U, and one of them might lower the mixture."]}, "run_times": {"this_property": ["The learned potential PET-OMat, relaxations of a supercell with an antisite pair, 2 runs (64 atoms): 84 s (2 defect positions) and 1.9 min (1 defect position) on 16 vCPUs (AMD EPYC).", "r²SCAN+U relaxation in a fixed cell, 4 runs (64 atoms, 2×2×2 k-mesh, spin-polarised): from 62 s (4 steps) to 7.4 min (18 steps) on 16 vCPUs (AMD EPYC), summing to 15 min.", "r²SCAN+U single point, 4 runs (64 atoms, spin-polarised): from 50 s (2×2×2 k-mesh) to 1.9 min (3×3×3 k-mesh) on 16 vCPUs (AMD EPYC), summing to 5.2 min.", "r²SCAN+U single point, 2 runs (16 atoms, spin-polarised): 13 s (32 k-points) and 24 s (108 k-points) on 4 vCPUs (AMD EPYC).", "Together these used 6.2 vCPU-hours.", "Its runs, timed or not, include those on the perfect crystal."]}}